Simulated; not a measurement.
{"subject": "A step of wet etching: the Ge–Ge bond of GeH₃–GeH₃, attacked in water by peracetic acid, as an oxidant, with 3 further water molecules", "context": "The cluster is a free molecule that stands for one site of germanium, with no lattice to hold it. The etchant is met in mixtures of HF, H₂O₂ and acetic acid. Clusters and etchants are crossed systematically, so this needn't be a workable etch, and one step's rate isn't a film's etch rate.", "cluster_smiles": "[GeH3:1][GeH3:2]", "etchant_smiles": "[OH:3][O:4]C(C)=O", "numbered_atoms": "1 is the centre, 2 leaves it, and 3 or an atom like it attacks, and parts from 4. Protons on N, O, S and halogens are free to move, so the names are of the starting forms.", "total_charge": 0, "method": {"search": "A learned potential (OrbMol-v2), with a correction for the solvent that we fitted to DFT, searched at random for the complexes, intermediates and saddles, with protons passing directly or by way of the other molecules. It kept only paths on which the named etchant breaks the named bond, though a water may bind the centre too, and which leave the cluster's other bonds whole. So an attack by another of the molecules, on another bond or on a capping group may be faster. Most of that search ran on a quicker network that we taught to copy the potential, which then refined the lowest. A further search sought only a 1,2-shift, in which the oxidant's O binds one end of the bond, and the other end moves on to it as the oxidant splits. All structures are closed shells, so no path by way of radicals, or of the solid's own electrons and holes, was searched.", "structures_and_vibrations": "B3LYP-D4 in PySCF, in a C-PCM continuum of water with SMD's radii (but at least 2 Å for metals), then converged the lowest candidates, followed each saddle downhill to both its ends by relaxations in short steps, and gave the vibrations, by differences of its forces. Its basis is def2-SVP on H to F, and def2-TZVP on heavier atoms without the main groups' f functions, with diffuse functions on N, chalcogens and halogens. Every structure, vibration and energy here is from DFT or beyond. ", "energies": "Final energies are single points by PySCF, in the def2-TZVPD basis with density fitting, in SMD's continuum of water at 25 °C, with SMD18's radii for Br and I and at least 2 Å for each metal. Elements past Kr have def2's scalar-relativistic core potentials, and there is no other relativity, no spin–orbit coupling and no counterpoise correction. The second continuum is C-PCM, with 1.2 times the van der Waals radii (1.32 Å for H, and at least 2.4 Å for metals) and no surface tensions. The values in a vacuum are on the same structures. There most ions with two or more negative charges don't bind their last electrons, which only the basis holds in. CCSD(T) is a composite estimate of its basis limit in a vacuum, with ωB97M-V's solvation energy added: Hartree–Fock in quadruple zeta, MP2's correlation extrapolated from triple and quadruple zeta (both by PySCF), and Psi4's DLPNO-CCSD(T) less its local MP2 in triple zeta, with its normal cut-offs, but for a tight one on pairs and looser ones on triples. The bases are jun-cc-pV(n+d)Z for H, B to F and Al to Cl, cc-pwCVnZ for the d block, and aug-cc-pwCVnZ less its highest diffuse shell for the heavier p block, with core potentials from Cu on. The d block's outer cores and the heavier p block's d shells are correlated, and other cores are frozen. On 14 small reactions of ours, the local approximation was 0.014 eV (0.6% of their mean size) from canonical CCSD(T) on average, and at most 0.04 eV (3%), and bound every complex a little too weakly.", "charges_and_bond_orders": "Charges, Wiberg's bond orders (both in intrinsic atomic orbitals) and frontier levels are ωB97M-V's in SMD. Atoms are numbered by their lines in that point's own structure, and angles are in degrees.", "free_energies": "A free energy adds to each method's energy the zero-point and thermal terms of a rigid rotor and harmonic oscillator, with Grimme's free-rotor entropy for soft modes, at 1 mol/L. Each state is the lowest arrangement that was found for it, with no symmetry number or entropy of conformers, so values are for one bond. Changes of conformer and of hydrogen bonds, the moves of protons away from an intermediate's centre or within the reactants' and products' complexes, and a metal's uptake of water are all taken to be fast.", "barriers_and_rates": "The barrier is the largest rise in free energy along the path, from the separate reactants, their complex, or any intermediate that is reached before that rise's top. B3LYP-D4, with estimated thermal terms, judges which minima off the path are so reached. But where such a minimum seemed deep enough to raise the barrier, and its way in lay within about 30 kJ/mol of that top, ωB97M-V at 25 °C settles it for all methods. Every method's barrier is along the path that is lowest by ωB97M-V, which needn't be its own lowest. Rates are Eyring's, with no tunnelling or recrossing. The continuum is that of pure water at 25 °C at every temperature, which is a rough stand-in for a hot or concentrated bath, and its own entropy is counted in the energy. Bringing molecules together costs a gas's entropy here, so a barrier from the separate reactants probably grows too fast with temperature, by roughly 15 kJ/mol in 100 K, and these rates give no reliable activation energy."}, "known_errors": "These calculations missed their check against measurements, in every method. On 31 measured rates of molecules in water, ωB97M-V's barriers are 13 kJ/mol (17%) off on average, which is over a hundredfold in rate. It orders 49 of 53 clearly different pairs of molecules' rates rightly, but its differences are about as far off as the measured ones are large. Against 19 etch rates of Si, Ge and their compounds, each taken as one site's barrier, it's 27 kJ/mol (30%) off, and orders only 16 of 21 clear pairs rightly, so it doesn't predict selectivities. Its 22 activation energies are 30 kJ/mol (51%) too low on average. No molecule tested an oxidation, fluoride's attack on Si, or any bond of Si or Ge but Si–O, and nothing tested HfO₂, ZrO₂, a low-k film or any III–V compound but AlN. For bonds of Ge, ωB97M-V rightly makes SiGe slower than Si in TMAH, but with a barrier 40 kJ/mol (46%) too high. That of Ge in H₂O₂ is 57 (83%) too high, which wrongly makes it slower than Si there, though it really etches far faster. In our oxidations by peroxides, ωB97M-V is on average 14 kJ/mol (about 12% of the barrier) above CCSD(T) at 100 highest saddles whose O–O is over 1.7 Å, by up to 49, but on average level with it at 292 shorter ones. So a barrier with a long O–O is probably too high, and its choice between two mechanisms with unlike O–O lengths is unreliable. The products' complex is the lowest oxidised form that was found, which may lie further steps beyond the last saddle. In our own tests, three new searches in place of the one, with an earlier and less thorough way of following them up, moved 102 barriers by 4 kJ/mol (6%) on average, 13 of them by over 10, and by at most 26. Converging and vibrating the structures again in a triple-zeta basis on every atom moved 21 smaller cases' barriers by 1.2 kJ/mol (1.4%) on average, and by at most 4. The forces leave out the grid's response. Adding it, on a finer grid, moved 34 structures' free energies by 0.3 kJ/mol on average (0.4% of a typical barrier), and by at most 3.", "separate_reactants": {"about": "The zero of every level is the cluster alone at 1 mol/L, and the etchant together with its waters at 1 mol/L, each in the continuum.", "cluster": {"centre": "Ge1", "centre's_charge": 0.27, "centre's_neighbours": [{"atoms": "Ge1–Ge2", "group": "GeH₃, which leaves", "length_ang": 2.433, "bond_order": 1.0, "charge": 0.27}, {"atoms": "Ge1–H3", "group": "H", "length_ang": 1.543, "bond_order": 0.97, "charge": -0.09, "angle_from_the_leaving_atom": 111}, {"atoms": "Ge1–H4", "group": "H", "length_ang": 1.543, "bond_order": 0.97, "charge": -0.09, "angle_from_the_leaving_atom": 111}, {"atoms": "Ge1–H5", "group": "H", "length_ang": 1.543, "bond_order": 0.97, "charge": -0.09, "angle_from_the_leaving_atom": 111}], "highest_filled_eV": -9.832, "lowest_empty_eV": 1.434}, "etchant_with_its_waters": {"molecules": "C₂H₄O₃ + 3 H₂O", "highest_filled_eV": -11.032}}, "mechanism": "oxidation in one step", "lowest_path_found": [{"point": "the reactants' complex", "molecules": "C₂H₄O₃ + Ge₂H₆ + 3 H₂O", "free_energy_at_25_C_kJ_per_mol": {"ωB97M-V": 23.0, "PBE0-D3(BJ)": 22.2, "r²SCAN-D4": 24.5, "LC-ωPBE-D3(BJ)": 21.3, "ωB97M-V in C-PCM": 38.0}, "energy_without_thermal_terms_by_ωB97M-V_kJ_per_mol": -27.2, "centre": "Ge1", "centre's_charge": 0.27, "centre's_neighbours": [{"atoms": "Ge1–Ge2", "group": "GeH₃, which leaves", "length_ang": 2.433, "bond_order": 1.0, "charge": 0.26}, {"atoms": "Ge1–H11", "group": "H", "length_ang": 1.544, "bond_order": 0.97, "charge": -0.08, "angle_from_the_leaving_atom": 110}, {"atoms": "Ge1–H12", "group": "H", "length_ang": 1.54, "bond_order": 0.97, "charge": -0.09, "angle_from_the_leaving_atom": 111}, {"atoms": "Ge1–H13", "group": "H", "length_ang": 1.543, "bond_order": 0.96, "charge": -0.09, "angle_from_the_leaving_atom": 111}]}, {"point": "saddle 1", "what": "Between the two ends of its descents, Ge1–O3 forms, Ge2–O3 forms, Ge1–Ge2 breaks, O3–O4 breaks and H23 moves from O3 to O9.", "unstable_mode_per_cm": "547i", "that_mode_mostly_changes": ["O3–O4", "Ge2–O3", "Ge1–O3"], "free_energy_at_25_C_kJ_per_mol": {"ωB97M-V": 153.6, "PBE0-D3(BJ)": 132.7, "r²SCAN-D4": 95.5, "LC-ωPBE-D3(BJ)": 180.1, "ωB97M-V in C-PCM": 164.0}, "energy_without_thermal_terms_by_ωB97M-V_kJ_per_mol": 109.1, "centre": "Ge1", "centre's_charge": 0.37, "centre's_neighbours": [{"atoms": "Ge1–Ge2", "group": "GeH₃(O), which leaves", "length_ang": 2.596, "bond_order": 0.7, "charge": 0.36}, {"atoms": "Ge1–O3", "group": "OH(Ge)(O)", "length_ang": 2.401, "bond_order": 0.23, "charge": -0.41, "hydrogen_bonds_accepted": 0, "angle_from_the_leaving_atom": 57}, {"atoms": "Ge1–H11", "group": "H", "length_ang": 1.534, "bond_order": 0.96, "charge": -0.08, "angle_from_the_leaving_atom": 122}, {"atoms": "Ge1–H12", "group": "H", "length_ang": 1.553, "bond_order": 0.91, "charge": -0.1, "angle_from_the_leaving_atom": 95}, {"atoms": "Ge1–H13", "group": "H", "length_ang": 1.536, "bond_order": 0.97, "charge": -0.08, "angle_from_the_leaving_atom": 109}], "other_changing_bonds": [{"atoms": "Ge2–O3", "length_ang": 2.384, "bond_order": 0.24}, {"atoms": "O3–O4", "length_ang": 1.757, "bond_order": 0.61}, {"atoms": "O3–H23", "length_ang": 1.032, "bond_order": 0.65}, {"atoms": "O9–H23", "length_ang": 1.565, "bond_order": 0.18}]}, {"point": "the products' complex", "molecules": "C₂H₄O₂ + Ge₂H₆O + 3 H₂O", "free_energy_at_25_C_kJ_per_mol": {"ωB97M-V": -334.4, "PBE0-D3(BJ)": -320.5, "r²SCAN-D4": -324.1, "LC-ωPBE-D3(BJ)": -334.3, "ωB97M-V in C-PCM": -319.7}, "energy_without_thermal_terms_by_ωB97M-V_kJ_per_mol": -391.3, "centre": "Ge1", "centre's_charge": 0.81, "centre's_neighbours": [{"atoms": "Ge1–Ge2", "group": "GeH₃(O), which leaves", "length_ang": 3.261, "bond_order": 0, "charge": 0.81}, {"atoms": "Ge1–O3", "group": "O(Ge)", "length_ang": 1.827, "bond_order": 0.71, "charge": -0.9, "hydrogen_bonds_accepted": 2}, {"atoms": "Ge1–H11", "group": "H", "length_ang": 1.537, "bond_order": 0.94, "charge": -0.1}, {"atoms": "Ge1–H12", "group": "H", "length_ang": 1.534, "bond_order": 0.95, "charge": -0.09}, {"atoms": "Ge1–H13", "group": "H", "length_ang": 1.537, "bond_order": 0.94, "charge": -0.1}]}], "barrier": {"at_25_C_kJ_per_mol": {"ωB97M-V": 153.6, "PBE0-D3(BJ)": 132.7, "r²SCAN-D4": 95.5, "LC-ωPBE-D3(BJ)": 180.1, "ωB97M-V in C-PCM": 164.0}, "range_over_the_methods_kJ_per_mol": 84.6, "that_range_as_percent_of_ωB97M-V's_barrier": 55, "by_ωB97M-V_it_runs": "from the separate reactants to saddle 1", "its_parts_by_ωB97M-V_kJ_per_mol": {"energy_in_a_vacuum": 121.2, "the_continuum": -12.1, "zero_point_energy": -1.5, "thermal_enthalpy": 3.7, "minus_T_times_entropy": 42.3}, "the_same_rise_by_the_structures'_B3LYP-D4_kJ_per_mol": 123.1}, "rates": [{"celsius": 25, "barrier_by_ωB97M-V_kJ_per_mol": 153.6, "log10_of_the_rate_per_second_with_1_mol_per_L_of_etchant": {"ωB97M-V": -14.1, "PBE0-D3(BJ)": -10.5, "r²SCAN-D4": -3.9, "LC-ωPBE-D3(BJ)": -18.8, "ωB97M-V in C-PCM": -15.9}, "log10_of_the_dilute_rate_constant_from_the_separate_reactants_by_ωB97M-V_L_per_mol_s": -14.1}, {"celsius": 80, "barrier_by_ωB97M-V_kJ_per_mol": 162.0, "log10_of_the_rate_per_second_with_1_mol_per_L_of_etchant": {"ωB97M-V": -11.1, "PBE0-D3(BJ)": -8.0, "r²SCAN-D4": -2.5, "LC-ωPBE-D3(BJ)": -15.0, "ωB97M-V in C-PCM": -12.6}}], "rival_saddles": [{"between_the_same_states_as": "saddle 1", "point": "saddle 2", "what": "Between the two ends of its descents, Ge1–O3 forms, Ge2–O3 forms, Ge1–Ge2 breaks and O3–O4 breaks.", "unstable_mode_per_cm": "542i", "that_mode_mostly_changes": ["O3–O4", "Ge1–O3", "Ge2–O3"], "free_energy_at_25_C_kJ_per_mol": {"ωB97M-V": 156.3, "PBE0-D3(BJ)": 133.3, "r²SCAN-D4": 96.2, "LC-ωPBE-D3(BJ)": 183.8, "ωB97M-V in C-PCM": 163.2}, "energy_without_thermal_terms_by_ωB97M-V_kJ_per_mol": 110.5, "centre": "Ge1", "centre's_charge": 0.36, "centre's_neighbours": [{"atoms": "Ge1–Ge2", "group": "GeH₃(O), which leaves", "length_ang": 2.6, "bond_order": 0.69, "charge": 0.39}, {"atoms": "Ge1–O3", "group": "OH(Ge)(O)", "length_ang": 2.416, "bond_order": 0.23, "charge": -0.42, "hydrogen_bonds_accepted": 0, "angle_from_the_leaving_atom": 56}, {"atoms": "Ge1–H11", "group": "H", "length_ang": 1.534, "bond_order": 0.97, "charge": -0.08, "angle_from_the_leaving_atom": 111}, {"atoms": "Ge1–H12", "group": "H", "length_ang": 1.533, "bond_order": 0.96, "charge": -0.08, "angle_from_the_leaving_atom": 121}, {"atoms": "Ge1–H13", "group": "H", "length_ang": 1.552, "bond_order": 0.91, "charge": -0.1, "angle_from_the_leaving_atom": 94}], "other_changing_bonds": [{"atoms": "Ge2–O3", "length_ang": 2.372, "bond_order": 0.24}, {"atoms": "O3–O4", "length_ang": 1.763, "bond_order": 0.61}]}], "net_reaction": {"about": "That bond's reaction with the neutral reagent, between separate molecules in the continuum with no explicit water, each at 1 mol/L but for water, which is pure. The path's own products may differ from these, as by taking up water. Against eight measured equilibria, ωB97M-V's net reactions are 28 kJ/mol (109%) too favourable for the four in which HF replaces a borate's OH, and 6 (47%) off on average for the rest.", "smiles": "CC(=O)OO + [GeH3][GeH3] >> CC(=O)O + [GeH3][O][GeH3]", "free_energy_at_25_C_kJ_per_mol": {"ωB97M-V": -350.0, "PBE0-D3(BJ)": -331.4, "r²SCAN-D4": -333.1, "LC-ωPBE-D3(BJ)": -349.0, "CCSD(T)": -353.9, "ωB97M-V in C-PCM": -342.4}, "energy_without_thermal_terms_by_ωB97M-V_kJ_per_mol": -354.0}, "starts_in_the_search": 12362, "doubts": ["Some of these results are doubtful; see the notes after them."], "series": ["Ge–GeH₃, with H or GeH₃ on the centre, in which what changes is the number of GeH₃ groups on the centre", "Ge–GeH₃, with H or OH on the centre, in which what changes is the number of OH groups on the centre", "Ge–GeH₃, with H or F on the centre, in which what changes is the number of F groups on the centre", "MH₃–M′H₃, in which what changes is the elements M and M′", "GeH₃–GeH₃ with each etchant"], "structures_ang": {"the separate cluster": ["Ge -0.333 -0.964 0.664", "Ge 0.333 0.964 -0.664", "H 0.904 -1.778 1.098", "H -1.261 -1.890 -0.148", "H -1.086 -0.516 1.933", "H -0.903 1.782 -1.091", "H 1.267 1.886 0.146", "H 1.079 0.516 -1.937"], "the reactants' complex": ["Ge 0.434 2.936 0.512", "Ge -0.209 1.086 1.955", "O -0.072 -0.759 -2.357", "O 1.045 -0.093 -1.763", "C 1.735 -0.876 -0.907", "C 2.920 -0.144 -0.357", "O 1.416 -2.015 -0.630", "O -1.142 -3.149 -0.314", "O -2.931 -1.250 0.504", "O -2.130 0.508 -1.392", "H 0.114 4.277 1.205", "H 1.941 2.904 0.196", "H -0.340 2.898 -0.822", "H 0.599 1.137 3.269", "H -1.707 1.182 2.311", "H 0.036 -0.278 1.290", "H -0.274 -2.729 -0.500", "H 3.798 -0.804 -0.418", "H 2.720 0.068 0.704", "H 3.107 0.797 -0.886", "H -2.277 -1.962 0.288", "H -0.947 -3.848 0.329", "H -2.670 -0.922 1.378", "H -2.458 -0.066 -0.649", "H -0.856 -0.238 -1.968", "H -1.852 1.340 -0.977"], "saddle 1": ["Ge 2.722 0.968 -0.636", "Ge 1.779 -1.449 -0.545", "O 0.385 0.461 -0.852", "O -1.158 1.146 -1.340", "C -2.092 0.243 -1.460", "C -3.369 0.802 -2.051", "O -1.984 -0.942 -1.136", "O -1.952 -1.355 1.655", "O -0.203 0.781 1.657", "O 2.149 0.029 2.933", "H 2.257 2.065 0.330", "H 4.165 0.566 -0.225", "H 2.731 1.447 -2.095", "H 0.766 -1.900 0.511", "H 3.149 -2.077 -0.164", "H 1.400 -1.918 -1.957", "H -0.845 0.044 1.797", "H -3.544 0.295 -3.013", "H -4.200 0.553 -1.375", "H -3.322 1.886 -2.210", "H -2.017 -1.312 0.677", "H 2.868 0.594 2.610", "H 0.168 0.606 0.147", "H -2.853 -1.189 1.972", "H 0.612 0.516 2.146", "H 2.387 -0.860 2.625"], "the products' complex": ["Ge -2.960 0.812 1.705", "Ge 0.256 1.221 2.064", "O -1.220 0.560 1.208", "O 1.776 -1.400 -0.915", "C 2.373 -0.340 -1.100", "C 3.865 -0.205 -0.983", "O 1.763 0.787 -1.408", "O -0.688 -1.998 0.266", "O -1.958 -1.620 -2.136", "O -0.815 0.843 -1.496", "H -3.069 0.422 3.187", "H -3.744 -0.124 0.777", "H -3.295 2.295 1.472", "H 1.347 0.170 1.829", "H 0.584 2.569 1.405", "H -0.118 1.374 3.547", "H -1.025 0.800 -0.531", "H 4.269 0.325 -1.858", "H 4.335 -1.189 -0.879", "H 4.091 0.406 -0.094", "H 0.183 -1.811 -0.144", "H -0.928 -1.137 0.681", "H -2.921 -1.617 -2.033", "H -1.603 -1.880 -1.248", "H 0.742 0.705 -1.458", "H -1.238 0.031 -1.861"], "saddle 2": ["Ge -1.450 0.947 -1.978", "Ge -3.321 -0.147 -0.543", "O -1.021 -0.433 -0.041", "O 0.027 -1.391 1.003", "C 1.049 -1.873 0.355", "C 1.877 -2.822 1.197", "O 1.343 -1.611 -0.813", "O 2.339 0.955 -1.263", "O -0.687 1.563 1.615", "O 1.972 1.929 1.278", "H -0.730 -0.095 -2.843", "H -0.479 1.959 -1.356", "H -2.444 1.738 -2.870", "H -3.485 0.213 0.939", "H -4.479 0.542 -1.320", "H -3.389 -1.659 -0.796", "H 0.289 1.744 1.547", "H 1.846 -3.813 0.717", "H 1.512 -2.900 2.228", "H 2.919 -2.468 1.189", "H 1.928 0.067 -1.190", "H 1.743 1.452 -1.844", "H -0.929 0.351 0.611", "H -0.831 1.277 2.530", "H 2.263 2.853 1.296", "H 2.138 1.621 0.351"]}, "notes_on_the_results": {"doubts": ["The structures' own method gives a barrier 31 kJ/mol lower, so ωB97M-V's own saddle may lie elsewhere."]}, "run_times": ["search by a learned potential (OrbMol-v2) plus a model of solvation, 3 runs (26 atoms): 367 to 909 s each on 32 vCPUs (AMD EPYC).", "convergence of saddles, with the descents to their ends, by B3LYP-D4 in C-PCM water, in PySCF, 3 runs (26 atoms): 1,104 to 1,499 s each on 8 vCPUs (AMD EPYC, Intel Xeon).", "relaxation of the lowest candidates by B3LYP-D4 in C-PCM water, in PySCF, 2 runs (26 atoms): 424 to 434 s each on 8 vCPUs (AMD EPYC, Intel Xeon).", "vibrations by B3LYP-D4 in C-PCM water, in PySCF, 6 runs (18 to 26 atoms): 214 to 1,547 s each on 16 vCPUs (AMD EPYC, Intel Xeon).", "def2-TZVPD single points in PySCF, in four functionals in SMD water, and in ωB97M-V also in C-PCM and a vacuum, 10 runs (8 to 26 atoms): 44 to 1,447 s each on 4 vCPUs (AMD EPYC).", "search by a learned potential (OrbMol-v2) plus a model of solvation, 4 runs (8 to 9 atoms): 17 to 279 s each on 4 vCPUs (AMD EPYC).", "relaxation of the lowest candidates by B3LYP-D4 in C-PCM water, in PySCF, 5 runs (8 to 18 atoms): 21 to 246 s each on 4 vCPUs (AMD EPYC, Intel Xeon).", "vibrations by B3LYP-D4 in C-PCM water, in PySCF, 4 runs (8 to 9 atoms): 50 to 103 s each on 4 vCPUs (AMD EPYC).", "search by a learned potential (OrbMol-v2) plus a model of solvation, 2 runs (18 atoms): 284 to 634 s each on 16 vCPUs (AMD EPYC)."]}